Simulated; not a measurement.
{"formula": "Li2SrCeF8", "space_group": "I-4", "property": "Bader charges", "method": {"name": "r²SCAN, with Bader's analysis of the density", "program": "our DFT code", "known_error": "In our tests on over 100 crystals, our DFT code's and VASP's mean charges of an element differed by 0.01 e in the median, and by about 0.3 e at most, in perchlorates, where our DFT code's match a calculation with all the electrons."}, "notes": ["A Bader charge is not an oxidation state: in a salt it's usually smaller, and in an alloy it also counts how the atoms share the space.", "Our own script averages the atoms' charges, and gives any maximum of the density on a bond between two like atoms of a non-metal or metalloid to those atoms.", "The remaining notes are on the crystal's structure and ground state.", "The gap of a halide in r²SCAN is typically 25 to 35% too narrow, by our tests."], "values": {"mean_charges_e": {"Li": 0.92, "Sr": 1.73, "Ce": 2.69, "F": -0.78}, "mean_basin_volumes_Å3": {"Li": 3.2, "Sr": 15.8, "Ce": 14.4, "F": 15.1}}, "structure": {"cell": {"a": 5.261, "c": 11.339}, "sites": [["Li", "2a", 0, 0, 0], ["Li", "2c", 0, 0.5, 0.25], ["Sr", "2b", 0, 0, 0.5], ["Ce", "2d", 0, 0.5, 0.75], ["F", "8g", 0.1411, 0.2726, 0.9111], ["F", "8g", 0.1698, 0.7777, 0.3215]], "relaxed_in": "r²SCAN", "starting_structure": "a calculated one from the Alexandria database"}, "ground_state": {"method": "r²SCAN", "program": "our DFT code", "energy_above_hull_meV_per_atom": 4, "magnetic_order": "none"}, "run_times": {"this_property": ["Our DFT code, r²SCAN single point with Bader charges (12 atoms, 245 k-points): 44 s on 4 vCPUs (Intel Xeon)."]}}